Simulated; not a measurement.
{"formula": "Ti12Zn3Ga", "space_group": "P4/mmm", "property": "plasma frequency and Fermi velocity", "method": {"name": "r²SCAN", "program": "The DFT code and BoltzTraP2 26.3.1", "known_error": "In our tests on 28 metals, its plasma frequencies missed the measured ones by 13% in the median and were mostly too high, most of all in the magnets Fe and FeSn, at 1.7 and 2.6 times the measured."}, "notes": ["BoltzTraP2 interpolated the bands from 1309 irreducible k-points. The sums over the Fermi surface are at 300 K, without spin–orbit coupling. The plasma frequency is Drude's, unscreened. All electrons are taken to have one mean free path λ, which isn't calculated. Correlations that make electrons heavier are left out.", "These are the figures of the magnetic order that is given, and can change much with that order.", "The remaining notes are on the crystal's structure and ground state.", "r²SCAN can give a metal moments that are too large, or that the real one lacks, and can choose the wrong order."], "structure": {"cell": {"a": 4.022, "c": 15.971}, "sites": [["Ti", "1a", 0, 0, 0], ["Ti", "1b", 0, 0, 0.5], ["Ti", "2g", 0, 0, 0.2497], ["Ti", "4i", 0, 0.5, 0.1251], ["Ti", "4i", 0, 0.5, 0.3754], ["Zn", "1c", 0.5, 0.5, 0], ["Zn", "2h", 0.5, 0.5, 0.2495], ["Ga", "1d", 0.5, 0.5, 0.5]], "relaxed_in": "r²SCAN", "starting_structure": "a calculated one from the Alexandria database"}, "values": {"plasma_frequency_eV": 2.44, "rms_fermi_velocity_1e5_m_per_s": 2.09, "resistivity_times_mean_free_path_1e-16_ohm_m2": 18.8, "lowest_plasma_frequency_eV": 2.31, "highest_plasma_frequency_eV": 2.69, "resistivity_times_mean_free_path_along_best_axis_1e-16_ohm_m2": 16.9, "resistivity_times_mean_free_path_along_worst_axis_1e-16_ohm_m2": 19.9}, "ground_state": {"method": "r²SCAN", "program": "dft", "energy_above_hull_meV_per_atom": 16, "magnetic_order": "antiferromagnetic"}, "notes_on_the_results": {"notes": ["The plasma frequency is 2.31 eV in the ab plane and 2.69 along c, with a root mean square of 2.44. On their own k-mesh, these sums have 0.85 states per eV and atom at the Fermi level.", "The resistivity times λ is 19.9 × 10⁻¹⁶ Ω m² in the ab plane and 16.9 along c, with a harmonic mean of 18.8."]}, "run_times": {"this_property": ["r²SCAN single point with band energies, 10 runs (16 atoms, 864 k-points, spin-polarised): from 57 s (bands at 90 k-points) to 3.6 min (bands at 654 k-points) on 16 vCPUs, summing to 21 min.", "BoltzTraP2, band interpolation and Boltzmann transport, 5 runs (16 atoms, 22 bands): from 4 s (40 irreducible k-points) to 17 s (1,309 irreducible k-points) on 4 vCPUs, summing to 37 s.", "Together these used 5.6 vCPU-hours."]}}